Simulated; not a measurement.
{"formula": "LaAgSeS", "space_group": "R-3m", "property": "spin–orbit splittings at the band edges", "method": {"name": "r²SCAN with spin–orbit coupling", "program": "dft", "known_error": "In our tests on 11 semiconductors with no atom heavier than tellurium, r²SCAN's split-off energies were typically 5% under the measured ones (in Carrier and Wei, arXiv:cond-mat/0403409), while its gaps are usually too narrow, and its spin splittings have had only one test against measurement (Sakano et al., arXiv:1205.3005)."}, "notes": ["The bands, and so the gap, were made self-consistent with spin–orbit coupling, with no atom moved.", "The crystal has an inversion, which with time reversal keeps every level twofold, so no band's spins are split.", "Coordinates of k are in the reciprocal axes of the conventional cell.", "The remaining notes are on the crystal's structure and ground state.", "r²SCAN+rVV10 puts Cu's and Ag's filled d levels too high, so such a compound's gap is typically 0.6 to 1.1 eV too narrow, and can close."], "structure": {"cell": {"a": 4.573, "c": 33.375}, "sites": [["Ag", "6c", 0, 0, 0.1937], ["La", "6c", 0, 0, 0.3908], ["Se", "6c", 0, 0, 0.1124], ["S", "6c", 0, 0, 0.3025]], "relaxed_in": "r²SCAN+rVV10", "starting_structure": "a calculated one from the Alexandria database"}, "values": {"r²SCAN_gap_without_the_coupling_eV": 2.1, "r²SCAN_gap_with_the_coupling_eV": 2.07, "valence_top_at": "near k = (0.1, 0, 1.01)", "conduction_bottom_at": "Γ", "valence_spin_splitting_meV": 0, "valence_spin_splitting_coefficient_α_eV_Å": 0, "conduction_spin_splitting_meV": 0, "conduction_spin_splitting_coefficient_α_eV_Å": 0}, "ground_state": {"method": "r²SCAN+rVV10", "program": "dft", "energy_above_hull_meV_per_atom": 41, "magnetic_order": "none"}, "notes_on_the_results": {"notes": ["Without the coupling, neither edge is a threefold level that lies clear of the other bands, so no split-off energy is given."]}, "run_times": {"this_property": ["r²SCAN single point, 2 runs (8 atoms): 6 s (50 k-points) and 11 s (242 k-points) on 4 vCPUs (AMD EPYC).", "r²SCAN single point with band energies, 2 runs (8 atoms, 50 k-points): 8 s (bands at 20 k-points) and 32 s (bands at 57 k-points) on 4 vCPUs (AMD EPYC).", "r²SCAN+SOC single point with band energies (8 atoms, 50 k-points, with a search for the band edges over many further k-points): 14 s on 16 vCPUs (AMD EPYC).", "Together these used 7.5 vCPU-minutes."]}}